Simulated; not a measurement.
{"series": "A molecule breaks one of a surface atom's bonds (the proton's relay: none; the surface: β-Si₃N₄(0001) with 6.0 NH₂ and 6.0 NH per nm²; the site: 1; the bond: to *N (a back bond); the atom's end groups: (OH); the atom's bonds to the solid: 3)", "what_changes": "the etchant", "about": "These values are gathered from the members' own records, and the series may have further members that aren't given here. A pair of members is compared in the methods that have both. The methods disagree on it if two put it in opposite orders, each by more than any stated margin, and it's otherwise too close to tell if one is within that margin. Signs are counted likewise. A percentage is null where the mean size is within the margin. Agreement between methods doesn't show that they're right.", "quantities": [{"quantity": "the barrier from the lowest earlier minimum on the surface to the saddle, in eV", "methods_and_checks": [{"for": ["HCOOH", "H₂O"], "about": "Plane-wave PAW DFT on slabs in VASP 6.6.1, with no zero-point terms. A learned potential proposed the structures, r²SCAN+rVV10 converged them, and any other method is a single point on those. Where 17 saddles from the same search were set against experiments, mostly for small molecules on silicon and metals, r²SCAN+rVV10's energy from the gas was off by 0.38 eV on average (70% of their mean size), and too low in 16. Against seven measured activation energies of eliminations from silanes, halodisilanes and germanes in the gas, r²SCAN+rVV10 with zero-point terms was off by 0.18 eV on average (8%), and missed our mark on the changes between like reactions (0.28 eV off, or about 100% of their mean size). On those molecules ωB97M-V (7%) and CCSD(T) (5%) met our marks. The highest step of one atom's removal didn't predict the measured activation energies of eight whole etches of Si and SiO₂, and missed our mark. Three of those, all by halogens or their atoms, had a stage for which no path to a stable product was found, and the other five were off by 0.8 eV on average (about 80%). These checks, and any counts of repeated searches, are from calculations in our DFT code, another code. The quickest 26 of 28 steps that were searched afresh in both codes had the same sort of outcome, though in one a search found only a part of the path. Their r²SCAN+rVV10 barriers and other energies differed by a mean 0.018 eV (under 2%), and by at most 0.05 eV but for two reaction energies (0.13 and 0.28 eV), whose searches probably found different products. The other 2 weren't compared. RPBE has no dispersion term, so can put a state that dispersion binds, as it does a large adsorbed molecule, far too high. The methods' agreement is therefore also counted without it. A value “on a cluster” is a hybrid's on the slab, corrected to the named method on a cluster that is cut from it, and so isn't independent of that hybrid's."}, {"for": ["HF"], "about": "Plane-wave PAW DFT on slabs in VASP 6.6.1, with no zero-point terms. A learned potential proposed the structures, r²SCAN+rVV10 converged them, and any other method is a single point on those. Where 17 saddles from the same search were set against experiments, mostly for small molecules on silicon and metals, r²SCAN+rVV10's energy from the gas was off by 0.38 eV on average (70% of their mean size), and too low in 16. Against seven measured activation energies of eliminations from silanes, halodisilanes and germanes in the gas, r²SCAN+rVV10 with zero-point terms was off by 0.18 eV on average (8%), and missed our mark on the changes between like reactions (0.28 eV off, or about 100% of their mean size). On those molecules ωB97M-V (7%) and CCSD(T) (5%) met our marks. The highest step of one atom's removal didn't predict the measured activation energies of eight whole etches of Si and SiO₂, and missed our mark. Three of those, all by halogens or their atoms, had a stage for which no path to a stable product was found, and the other five were off by 0.8 eV on average (about 80%). These checks, and any counts of repeated searches, are from calculations in our DFT code, another code. The quickest 26 of 28 steps that were searched afresh in both codes had the same sort of outcome, though in one a search found only a part of the path. Their r²SCAN+rVV10 barriers and other energies differed by a mean 0.018 eV (under 2%), and by at most 0.05 eV but for two reaction energies (0.13 and 0.28 eV), whose searches probably found different products. The other 2 weren't compared. RPBE has no dispersion term, so can put a state that dispersion binds, as it does a large adsorbed molecule, far too high. The methods' agreement is therefore also counted without it."}], "members": [{"member": "HCOOH", "note": "Its own record lists a doubt.", "r²SCAN+rVV10": 1.83, "CCSD(T) on a cluster": 1.99, "HSE06-D3(BJ)": 1.92, "rev-vdW-DF2": 1.86, "RPBE": 2.29, "ωB97M-V on a cluster": 1.92}, {"member": "HF", "note": "Its own record lists a doubt. A proton is held on the way by the surface's own N and O, so the surface helps this path as a base or a relay would. The proton goes by way of an OH on the reacting atom itself, while a neighbouring NH holds that OH's own proton. ", "r²SCAN+rVV10": 1.6, "HSE06-D3(BJ)": 1.73, "rev-vdW-DF2": 1.66, "RPBE": 1.8}, {"member": "H₂O", "note": "Its own record lists a doubt. Its saddle is very loose, or another motion's.", "r²SCAN+rVV10": 2.15, "CCSD(T) on a cluster": 2.27, "HSE06-D3(BJ)": 2.25, "rev-vdW-DF2": 2.09, "RPBE": 2.45, "ωB97M-V on a cluster": 2.21}], "agreement": {"margin": 0.03, "all methods but CCSD(T) on a cluster and RPBE and ωB97M-V on a cluster": {"on_each_member's_sign": {"agree": 3, "disagree": 0}, "on_each_pair's_order": {"agree": 3, "disagree": 0}}, "all methods": {"on_each_member's_sign": {"agree": 3, "disagree": 0}, "on_each_pair's_order": {"agree": 3, "disagree": 0}}, "HSE06-D3(BJ) against r²SCAN+rVV10": {"on_each_member's_sign": {"agree": 3, "disagree": 0}, "on_each_pair's_order": {"agree": 3, "disagree": 0}, "mean_difference": 0.107, "mean_absolute_difference_as_percent_of_the_mean_size": 5.7, "mean_absolute_difference_in_changes_between_members_as_percent_of_their_mean_size": 7.3}, "rev-vdW-DF2 against r²SCAN+rVV10": {"on_each_member's_sign": {"agree": 3, "disagree": 0}, "on_each_pair's_order": {"agree": 3, "disagree": 0}, "mean_difference": 0.01, "mean_absolute_difference_as_percent_of_the_mean_size": 2.7, "mean_absolute_difference_in_changes_between_members_as_percent_of_their_mean_size": 21.8}, "RPBE against r²SCAN+rVV10": {"on_each_member's_sign": {"agree": 3, "disagree": 0}, "on_each_pair's_order": {"agree": 3, "disagree": 0}, "mean_difference": 0.32, "mean_absolute_difference_as_percent_of_the_mean_size": 17.2, "mean_absolute_difference_in_changes_between_members_as_percent_of_their_mean_size": 47.3}, "CCSD(T) on a cluster against r²SCAN+rVV10": {"on_each_member's_sign": {"agree": 2, "disagree": 0}, "on_each_pair's_order": {"agree": 1, "disagree": 0}, "mean_difference": 0.14, "mean_absolute_difference_as_percent_of_the_mean_size": 7.0, "mean_absolute_difference_in_changes_between_members_as_percent_of_their_mean_size": 12.5}, "ωB97M-V on a cluster against r²SCAN+rVV10": {"on_each_member's_sign": {"agree": 2, "disagree": 0}, "on_each_pair's_order": {"agree": 1, "disagree": 0}, "mean_difference": 0.075, "mean_absolute_difference_as_percent_of_the_mean_size": 3.8, "mean_absolute_difference_in_changes_between_members_as_percent_of_their_mean_size": 9.4}}}, {"quantity": "the largest rise on the whole way from the reactants to the products, any desorption included, in eV", "methods_and_checks": [{"for": ["HCOOH", "H₂O"], "about": "Plane-wave PAW DFT on slabs in VASP 6.6.1, with no zero-point terms. A learned potential proposed the structures, r²SCAN+rVV10 converged them, and any other method is a single point on those. Where 17 saddles from the same search were set against experiments, mostly for small molecules on silicon and metals, r²SCAN+rVV10's energy from the gas was off by 0.38 eV on average (70% of their mean size), and too low in 16. Against seven measured activation energies of eliminations from silanes, halodisilanes and germanes in the gas, r²SCAN+rVV10 with zero-point terms was off by 0.18 eV on average (8%), and missed our mark on the changes between like reactions (0.28 eV off, or about 100% of their mean size). On those molecules ωB97M-V (7%) and CCSD(T) (5%) met our marks. The highest step of one atom's removal didn't predict the measured activation energies of eight whole etches of Si and SiO₂, and missed our mark. Three of those, all by halogens or their atoms, had a stage for which no path to a stable product was found, and the other five were off by 0.8 eV on average (about 80%). These checks, and any counts of repeated searches, are from calculations in our DFT code, another code. The quickest 26 of 28 steps that were searched afresh in both codes had the same sort of outcome, though in one a search found only a part of the path. Their r²SCAN+rVV10 barriers and other energies differed by a mean 0.018 eV (under 2%), and by at most 0.05 eV but for two reaction energies (0.13 and 0.28 eV), whose searches probably found different products. The other 2 weren't compared. RPBE has no dispersion term, so can put a state that dispersion binds, as it does a large adsorbed molecule, far too high. The methods' agreement is therefore also counted without it. A value “on a cluster” is a hybrid's on the slab, corrected to the named method on a cluster that is cut from it, and so isn't independent of that hybrid's."}, {"for": ["HF"], "about": "Plane-wave PAW DFT on slabs in VASP 6.6.1, with no zero-point terms. A learned potential proposed the structures, r²SCAN+rVV10 converged them, and any other method is a single point on those. Where 17 saddles from the same search were set against experiments, mostly for small molecules on silicon and metals, r²SCAN+rVV10's energy from the gas was off by 0.38 eV on average (70% of their mean size), and too low in 16. Against seven measured activation energies of eliminations from silanes, halodisilanes and germanes in the gas, r²SCAN+rVV10 with zero-point terms was off by 0.18 eV on average (8%), and missed our mark on the changes between like reactions (0.28 eV off, or about 100% of their mean size). On those molecules ωB97M-V (7%) and CCSD(T) (5%) met our marks. The highest step of one atom's removal didn't predict the measured activation energies of eight whole etches of Si and SiO₂, and missed our mark. Three of those, all by halogens or their atoms, had a stage for which no path to a stable product was found, and the other five were off by 0.8 eV on average (about 80%). These checks, and any counts of repeated searches, are from calculations in our DFT code, another code. The quickest 26 of 28 steps that were searched afresh in both codes had the same sort of outcome, though in one a search found only a part of the path. Their r²SCAN+rVV10 barriers and other energies differed by a mean 0.018 eV (under 2%), and by at most 0.05 eV but for two reaction energies (0.13 and 0.28 eV), whose searches probably found different products. The other 2 weren't compared. RPBE has no dispersion term, so can put a state that dispersion binds, as it does a large adsorbed molecule, far too high. The methods' agreement is therefore also counted without it."}], "members": [{"member": "HCOOH", "note": "Its own record lists a doubt.", "r²SCAN+rVV10": 1.83, "CCSD(T) on a cluster": 1.99, "HSE06-D3(BJ)": 1.92, "rev-vdW-DF2": 1.86, "RPBE": 2.29, "ωB97M-V on a cluster": 1.92}, {"member": "HF", "note": "Its own record lists a doubt. A proton is held on the way by the surface's own N and O, so the surface helps this path as a base or a relay would. The proton goes by way of an OH on the reacting atom itself, while a neighbouring NH holds that OH's own proton. ", "r²SCAN+rVV10": 1.6, "HSE06-D3(BJ)": 1.73, "rev-vdW-DF2": 1.66, "RPBE": 1.8}, {"member": "H₂O", "note": "Its own record lists a doubt. Its saddle is very loose, or another motion's.", "r²SCAN+rVV10": 2.15, "CCSD(T) on a cluster": 2.27, "HSE06-D3(BJ)": 2.25, "rev-vdW-DF2": 2.09, "RPBE": 2.45, "ωB97M-V on a cluster": 2.21}], "agreement": {"margin": 0.03, "all methods but CCSD(T) on a cluster and RPBE and ωB97M-V on a cluster": {"on_each_member's_sign": {"agree": 3, "disagree": 0}, "on_each_pair's_order": {"agree": 3, "disagree": 0}}, "all methods": {"on_each_member's_sign": {"agree": 3, "disagree": 0}, "on_each_pair's_order": {"agree": 3, "disagree": 0}}, "HSE06-D3(BJ) against r²SCAN+rVV10": {"on_each_member's_sign": {"agree": 3, "disagree": 0}, "on_each_pair's_order": {"agree": 3, "disagree": 0}, "mean_difference": 0.107, "mean_absolute_difference_as_percent_of_the_mean_size": 5.7, "mean_absolute_difference_in_changes_between_members_as_percent_of_their_mean_size": 7.3}, "rev-vdW-DF2 against r²SCAN+rVV10": {"on_each_member's_sign": {"agree": 3, "disagree": 0}, "on_each_pair's_order": {"agree": 3, "disagree": 0}, "mean_difference": 0.01, "mean_absolute_difference_as_percent_of_the_mean_size": 2.7, "mean_absolute_difference_in_changes_between_members_as_percent_of_their_mean_size": 21.8}, "RPBE against r²SCAN+rVV10": {"on_each_member's_sign": {"agree": 3, "disagree": 0}, "on_each_pair's_order": {"agree": 3, "disagree": 0}, "mean_difference": 0.32, "mean_absolute_difference_as_percent_of_the_mean_size": 17.2, "mean_absolute_difference_in_changes_between_members_as_percent_of_their_mean_size": 47.3}, "CCSD(T) on a cluster against r²SCAN+rVV10": {"on_each_member's_sign": {"agree": 2, "disagree": 0}, "on_each_pair's_order": {"agree": 1, "disagree": 0}, "mean_difference": 0.14, "mean_absolute_difference_as_percent_of_the_mean_size": 7.0, "mean_absolute_difference_in_changes_between_members_as_percent_of_their_mean_size": 12.5}, "ωB97M-V on a cluster against r²SCAN+rVV10": {"on_each_member's_sign": {"agree": 2, "disagree": 0}, "on_each_pair's_order": {"agree": 1, "disagree": 0}, "mean_difference": 0.075, "mean_absolute_difference_as_percent_of_the_mean_size": 3.8, "mean_absolute_difference_in_changes_between_members_as_percent_of_their_mean_size": 9.4}}}, {"quantity": "the saddle's energy from the gas, in eV", "methods_and_checks": [{"for": ["HCOOH", "H₂O"], "about": "Plane-wave PAW DFT on slabs in VASP 6.6.1, with no zero-point terms. A learned potential proposed the structures, r²SCAN+rVV10 converged them, and any other method is a single point on those. Where 17 saddles from the same search were set against experiments, mostly for small molecules on silicon and metals, r²SCAN+rVV10's energy from the gas was off by 0.38 eV on average (70% of their mean size), and too low in 16. Against seven measured activation energies of eliminations from silanes, halodisilanes and germanes in the gas, r²SCAN+rVV10 with zero-point terms was off by 0.18 eV on average (8%), and missed our mark on the changes between like reactions (0.28 eV off, or about 100% of their mean size). On those molecules ωB97M-V (7%) and CCSD(T) (5%) met our marks. The highest step of one atom's removal didn't predict the measured activation energies of eight whole etches of Si and SiO₂, and missed our mark. Three of those, all by halogens or their atoms, had a stage for which no path to a stable product was found, and the other five were off by 0.8 eV on average (about 80%). These checks, and any counts of repeated searches, are from calculations in our DFT code, another code. The quickest 26 of 28 steps that were searched afresh in both codes had the same sort of outcome, though in one a search found only a part of the path. Their r²SCAN+rVV10 barriers and other energies differed by a mean 0.018 eV (under 2%), and by at most 0.05 eV but for two reaction energies (0.13 and 0.28 eV), whose searches probably found different products. The other 2 weren't compared. RPBE has no dispersion term, so can put a state that dispersion binds, as it does a large adsorbed molecule, far too high. The methods' agreement is therefore also counted without it. A value “on a cluster” is a hybrid's on the slab, corrected to the named method on a cluster that is cut from it, and so isn't independent of that hybrid's."}, {"for": ["HF"], "about": "Plane-wave PAW DFT on slabs in VASP 6.6.1, with no zero-point terms. A learned potential proposed the structures, r²SCAN+rVV10 converged them, and any other method is a single point on those. Where 17 saddles from the same search were set against experiments, mostly for small molecules on silicon and metals, r²SCAN+rVV10's energy from the gas was off by 0.38 eV on average (70% of their mean size), and too low in 16. Against seven measured activation energies of eliminations from silanes, halodisilanes and germanes in the gas, r²SCAN+rVV10 with zero-point terms was off by 0.18 eV on average (8%), and missed our mark on the changes between like reactions (0.28 eV off, or about 100% of their mean size). On those molecules ωB97M-V (7%) and CCSD(T) (5%) met our marks. The highest step of one atom's removal didn't predict the measured activation energies of eight whole etches of Si and SiO₂, and missed our mark. Three of those, all by halogens or their atoms, had a stage for which no path to a stable product was found, and the other five were off by 0.8 eV on average (about 80%). These checks, and any counts of repeated searches, are from calculations in our DFT code, another code. The quickest 26 of 28 steps that were searched afresh in both codes had the same sort of outcome, though in one a search found only a part of the path. Their r²SCAN+rVV10 barriers and other energies differed by a mean 0.018 eV (under 2%), and by at most 0.05 eV but for two reaction energies (0.13 and 0.28 eV), whose searches probably found different products. The other 2 weren't compared. RPBE has no dispersion term, so can put a state that dispersion binds, as it does a large adsorbed molecule, far too high. The methods' agreement is therefore also counted without it."}], "members": [{"member": "HCOOH", "note": "Its own record lists a doubt.", "r²SCAN+rVV10": 1.08, "CCSD(T) on a cluster": 1.31, "HSE06-D3(BJ)": 1.24, "rev-vdW-DF2": 1.2, "RPBE": 2.15, "ωB97M-V on a cluster": 1.23}, {"member": "HF", "note": "Its own record lists a doubt. A proton is held on the way by the surface's own N and O, so the surface helps this path as a base or a relay would. The proton goes by way of an OH on the reacting atom itself, while a neighbouring NH holds that OH's own proton. ", "r²SCAN+rVV10": 0.86, "HSE06-D3(BJ)": 1.06, "rev-vdW-DF2": 0.98, "RPBE": 1.36}, {"member": "H₂O", "note": "Its own record lists a doubt. Its saddle is very loose, or another motion's.", "r²SCAN+rVV10": 1.59, "CCSD(T) on a cluster": 1.75, "HSE06-D3(BJ)": 1.72, "rev-vdW-DF2": 1.56, "RPBE": 2.2, "ωB97M-V on a cluster": 1.68}], "agreement": {"margin": 0.03, "all methods but CCSD(T) on a cluster and RPBE and ωB97M-V on a cluster": {"on_each_member's_sign": {"agree": 3, "disagree": 0}, "on_each_pair's_order": {"agree": 3, "disagree": 0}}, "all methods": {"on_each_member's_sign": {"agree": 3, "disagree": 0}, "on_each_pair's_order": {"agree": 3, "disagree": 0}}, "HSE06-D3(BJ) against r²SCAN+rVV10": {"on_each_member's_sign": {"agree": 3, "disagree": 0}, "on_each_pair's_order": {"agree": 3, "disagree": 0}, "mean_difference": 0.163, "mean_absolute_difference_as_percent_of_the_mean_size": 13.9, "mean_absolute_difference_in_changes_between_members_as_percent_of_their_mean_size": 9.6}, "rev-vdW-DF2 against r²SCAN+rVV10": {"on_each_member's_sign": {"agree": 3, "disagree": 0}, "on_each_pair's_order": {"agree": 3, "disagree": 0}, "mean_difference": 0.07, "mean_absolute_difference_as_percent_of_the_mean_size": 7.6, "mean_absolute_difference_in_changes_between_members_as_percent_of_their_mean_size": 20.5}, "RPBE against r²SCAN+rVV10": {"on_each_member's_sign": {"agree": 3, "disagree": 0}, "on_each_pair's_order": {"agree": 3, "disagree": 0}, "mean_difference": 0.727, "mean_absolute_difference_as_percent_of_the_mean_size": 61.8, "mean_absolute_difference_in_changes_between_members_as_percent_of_their_mean_size": 78.1}, "CCSD(T) on a cluster against r²SCAN+rVV10": {"on_each_member's_sign": {"agree": 2, "disagree": 0}, "on_each_pair's_order": {"agree": 1, "disagree": 0}, "mean_difference": 0.195, "mean_absolute_difference_as_percent_of_the_mean_size": 14.6, "mean_absolute_difference_in_changes_between_members_as_percent_of_their_mean_size": 13.7}, "ωB97M-V on a cluster against r²SCAN+rVV10": {"on_each_member's_sign": {"agree": 2, "disagree": 0}, "on_each_pair's_order": {"agree": 1, "disagree": 0}, "mean_difference": 0.12, "mean_absolute_difference_as_percent_of_the_mean_size": 9.0, "mean_absolute_difference_in_changes_between_members_as_percent_of_their_mean_size": 11.8}}}, {"quantity": "the adsorption energy, in eV", "methods_and_checks": [{"for": ["HCOOH", "H₂O"], "about": "Plane-wave PAW DFT on slabs in VASP 6.6.1, with no zero-point terms. A learned potential proposed the structures, r²SCAN+rVV10 converged them, and any other method is a single point on those. Where 17 saddles from the same search were set against experiments, mostly for small molecules on silicon and metals, r²SCAN+rVV10's energy from the gas was off by 0.38 eV on average (70% of their mean size), and too low in 16. Against seven measured activation energies of eliminations from silanes, halodisilanes and germanes in the gas, r²SCAN+rVV10 with zero-point terms was off by 0.18 eV on average (8%), and missed our mark on the changes between like reactions (0.28 eV off, or about 100% of their mean size). On those molecules ωB97M-V (7%) and CCSD(T) (5%) met our marks. The highest step of one atom's removal didn't predict the measured activation energies of eight whole etches of Si and SiO₂, and missed our mark. Three of those, all by halogens or their atoms, had a stage for which no path to a stable product was found, and the other five were off by 0.8 eV on average (about 80%). These checks, and any counts of repeated searches, are from calculations in our DFT code, another code. The quickest 26 of 28 steps that were searched afresh in both codes had the same sort of outcome, though in one a search found only a part of the path. Their r²SCAN+rVV10 barriers and other energies differed by a mean 0.018 eV (under 2%), and by at most 0.05 eV but for two reaction energies (0.13 and 0.28 eV), whose searches probably found different products. The other 2 weren't compared. RPBE has no dispersion term, so can put a state that dispersion binds, as it does a large adsorbed molecule, far too high. The methods' agreement is therefore also counted without it. A value “on a cluster” is a hybrid's on the slab, corrected to the named method on a cluster that is cut from it, and so isn't independent of that hybrid's."}, {"for": ["HF"], "about": "Plane-wave PAW DFT on slabs in VASP 6.6.1, with no zero-point terms. A learned potential proposed the structures, r²SCAN+rVV10 converged them, and any other method is a single point on those. Where 17 saddles from the same search were set against experiments, mostly for small molecules on silicon and metals, r²SCAN+rVV10's energy from the gas was off by 0.38 eV on average (70% of their mean size), and too low in 16. Against seven measured activation energies of eliminations from silanes, halodisilanes and germanes in the gas, r²SCAN+rVV10 with zero-point terms was off by 0.18 eV on average (8%), and missed our mark on the changes between like reactions (0.28 eV off, or about 100% of their mean size). On those molecules ωB97M-V (7%) and CCSD(T) (5%) met our marks. The highest step of one atom's removal didn't predict the measured activation energies of eight whole etches of Si and SiO₂, and missed our mark. Three of those, all by halogens or their atoms, had a stage for which no path to a stable product was found, and the other five were off by 0.8 eV on average (about 80%). These checks, and any counts of repeated searches, are from calculations in our DFT code, another code. The quickest 26 of 28 steps that were searched afresh in both codes had the same sort of outcome, though in one a search found only a part of the path. Their r²SCAN+rVV10 barriers and other energies differed by a mean 0.018 eV (under 2%), and by at most 0.05 eV but for two reaction energies (0.13 and 0.28 eV), whose searches probably found different products. The other 2 weren't compared. RPBE has no dispersion term, so can put a state that dispersion binds, as it does a large adsorbed molecule, far too high. The methods' agreement is therefore also counted without it."}], "members": [{"member": "HCOOH", "note": "Its own record lists a doubt.", "r²SCAN+rVV10": -0.75, "CCSD(T) on a cluster": -0.67, "HSE06-D3(BJ)": -0.69, "rev-vdW-DF2": -0.66, "RPBE": -0.13, "ωB97M-V on a cluster": -0.69}, {"member": "HF", "note": "Its own record lists a doubt.", "r²SCAN+rVV10": -0.73, "HSE06-D3(BJ)": -0.68, "rev-vdW-DF2": -0.69, "RPBE": -0.44}, {"member": "H₂O", "note": "Its own record lists a doubt.", "r²SCAN+rVV10": -0.56, "CCSD(T) on a cluster": -0.52, "HSE06-D3(BJ)": -0.53, "rev-vdW-DF2": -0.53, "RPBE": -0.25, "ωB97M-V on a cluster": -0.53}], "agreement": {"margin": 0.03, "all methods but CCSD(T) on a cluster and RPBE and ωB97M-V on a cluster": {"on_each_member's_sign": {"agree": 3, "disagree": 0}, "on_each_pair's_order": {"agree": 2, "disagree": 0, "too_close_to_tell": 1}}, "all methods": {"on_each_member's_sign": {"agree": 3, "disagree": 0}, "on_each_pair's_order": {"agree": 1, "disagree": 1, "too_close_to_tell": 1}}, "HSE06-D3(BJ) against r²SCAN+rVV10": {"on_each_member's_sign": {"agree": 3, "disagree": 0}, "on_each_pair's_order": {"agree": 2, "disagree": 0, "too_close_to_tell": 1}, "mean_difference": 0.0467, "mean_absolute_difference_as_percent_of_the_mean_size": 6.9, "mean_absolute_difference_in_changes_between_members_as_percent_of_their_mean_size": 15.8}, "rev-vdW-DF2 against r²SCAN+rVV10": {"on_each_member's_sign": {"agree": 3, "disagree": 0}, "on_each_pair's_order": {"agree": 2, "disagree": 0, "too_close_to_tell": 1}, "mean_difference": 0.0533, "mean_absolute_difference_as_percent_of_the_mean_size": 7.8, "mean_absolute_difference_in_changes_between_members_as_percent_of_their_mean_size": 31.6}, "RPBE against r²SCAN+rVV10": {"on_each_member's_sign": {"agree": 3, "disagree": 0}, "on_each_pair's_order": {"agree": 1, "disagree": 1, "too_close_to_tell": 1}, "mean_difference": 0.407, "mean_absolute_difference_as_percent_of_the_mean_size": 59.8, "mean_absolute_difference_in_changes_between_members_as_percent_of_their_mean_size": 173.7}, "CCSD(T) on a cluster against r²SCAN+rVV10": {"on_each_member's_sign": {"agree": 2, "disagree": 0}, "on_each_pair's_order": {"agree": 1, "disagree": 0}, "mean_difference": 0.06, "mean_absolute_difference_as_percent_of_the_mean_size": 9.2, "mean_absolute_difference_in_changes_between_members_as_percent_of_their_mean_size": 21.1}, "ωB97M-V on a cluster against r²SCAN+rVV10": {"on_each_member's_sign": {"agree": 2, "disagree": 0}, "on_each_pair's_order": {"agree": 1, "disagree": 0}, "mean_difference": 0.045, "mean_absolute_difference_as_percent_of_the_mean_size": 6.9, "mean_absolute_difference_in_changes_between_members_as_percent_of_their_mean_size": 15.8}}}, {"quantity": "the reaction energy, in eV", "methods_and_checks": [{"for": ["HCOOH", "H₂O"], "about": "Plane-wave PAW DFT on slabs in VASP 6.6.1, with no zero-point terms. A learned potential proposed the structures, r²SCAN+rVV10 converged them, and any other method is a single point on those. Where 17 saddles from the same search were set against experiments, mostly for small molecules on silicon and metals, r²SCAN+rVV10's energy from the gas was off by 0.38 eV on average (70% of their mean size), and too low in 16. Against seven measured activation energies of eliminations from silanes, halodisilanes and germanes in the gas, r²SCAN+rVV10 with zero-point terms was off by 0.18 eV on average (8%), and missed our mark on the changes between like reactions (0.28 eV off, or about 100% of their mean size). On those molecules ωB97M-V (7%) and CCSD(T) (5%) met our marks. The highest step of one atom's removal didn't predict the measured activation energies of eight whole etches of Si and SiO₂, and missed our mark. Three of those, all by halogens or their atoms, had a stage for which no path to a stable product was found, and the other five were off by 0.8 eV on average (about 80%). These checks, and any counts of repeated searches, are from calculations in our DFT code, another code. The quickest 26 of 28 steps that were searched afresh in both codes had the same sort of outcome, though in one a search found only a part of the path. Their r²SCAN+rVV10 barriers and other energies differed by a mean 0.018 eV (under 2%), and by at most 0.05 eV but for two reaction energies (0.13 and 0.28 eV), whose searches probably found different products. The other 2 weren't compared. RPBE has no dispersion term, so can put a state that dispersion binds, as it does a large adsorbed molecule, far too high. The methods' agreement is therefore also counted without it. A value “on a cluster” is a hybrid's on the slab, corrected to the named method on a cluster that is cut from it, and so isn't independent of that hybrid's."}, {"for": ["HF"], "about": "Plane-wave PAW DFT on slabs in VASP 6.6.1, with no zero-point terms. A learned potential proposed the structures, r²SCAN+rVV10 converged them, and any other method is a single point on those. Where 17 saddles from the same search were set against experiments, mostly for small molecules on silicon and metals, r²SCAN+rVV10's energy from the gas was off by 0.38 eV on average (70% of their mean size), and too low in 16. Against seven measured activation energies of eliminations from silanes, halodisilanes and germanes in the gas, r²SCAN+rVV10 with zero-point terms was off by 0.18 eV on average (8%), and missed our mark on the changes between like reactions (0.28 eV off, or about 100% of their mean size). On those molecules ωB97M-V (7%) and CCSD(T) (5%) met our marks. The highest step of one atom's removal didn't predict the measured activation energies of eight whole etches of Si and SiO₂, and missed our mark. Three of those, all by halogens or their atoms, had a stage for which no path to a stable product was found, and the other five were off by 0.8 eV on average (about 80%). These checks, and any counts of repeated searches, are from calculations in our DFT code, another code. The quickest 26 of 28 steps that were searched afresh in both codes had the same sort of outcome, though in one a search found only a part of the path. Their r²SCAN+rVV10 barriers and other energies differed by a mean 0.018 eV (under 2%), and by at most 0.05 eV but for two reaction energies (0.13 and 0.28 eV), whose searches probably found different products. The other 2 weren't compared. RPBE has no dispersion term, so can put a state that dispersion binds, as it does a large adsorbed molecule, far too high. The methods' agreement is therefore also counted without it."}], "members": [{"member": "HCOOH", "note": "Its own record lists a doubt. It's to the lowest product found, which is at another bond or site than the path. The path's own is +1.01 eV in r²SCAN+rVV10.", "r²SCAN+rVV10": 0.2, "HSE06-D3(BJ)": 0.35, "rev-vdW-DF2": 0.31, "RPBE": 0.92}, {"member": "HF", "note": "Its own record lists a doubt. ", "r²SCAN+rVV10": -0.46, "HSE06-D3(BJ)": -0.25, "rev-vdW-DF2": -0.31, "RPBE": 0.0}, {"member": "H₂O", "note": "Its own record lists a doubt. It's to the lowest product found, which is at another bond or site than the path. The path's own is +0.88 eV in r²SCAN+rVV10.", "r²SCAN+rVV10": 0.03, "HSE06-D3(BJ)": 0.19, "rev-vdW-DF2": 0.14, "RPBE": 0.53}], "agreement": {"margin": 0.03, "all methods but RPBE": {"on_each_member's_sign": {"agree": 2, "disagree": 0, "too_close_to_tell": 1}, "on_each_pair's_order": {"agree": 3, "disagree": 0}}, "all methods": {"on_each_member's_sign": {"agree": 1, "disagree": 0, "too_close_to_tell": 2}, "on_each_pair's_order": {"agree": 3, "disagree": 0}}, "HSE06-D3(BJ) against r²SCAN+rVV10": {"on_each_member's_sign": {"agree": 2, "disagree": 0, "too_close_to_tell": 1}, "on_each_pair's_order": {"agree": 3, "disagree": 0}, "mean_difference": 0.173, "mean_absolute_difference_as_percent_of_the_mean_size": 75.4, "mean_absolute_difference_in_changes_between_members_as_percent_of_their_mean_size": 9.1}, "rev-vdW-DF2 against r²SCAN+rVV10": {"on_each_member's_sign": {"agree": 2, "disagree": 0, "too_close_to_tell": 1}, "on_each_pair's_order": {"agree": 3, "disagree": 0}, "mean_difference": 0.123, "mean_absolute_difference_as_percent_of_the_mean_size": 53.6, "mean_absolute_difference_in_changes_between_members_as_percent_of_their_mean_size": 6.1}, "RPBE against r²SCAN+rVV10": {"on_each_member's_sign": {"agree": 1, "disagree": 0, "too_close_to_tell": 2}, "on_each_pair's_order": {"agree": 3, "disagree": 0}, "mean_difference": 0.56, "mean_absolute_difference_as_percent_of_the_mean_size": 243.5, "mean_absolute_difference_in_changes_between_members_as_percent_of_their_mean_size": 39.4}}}]}